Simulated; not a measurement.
{"step": "CCC* → C2* + C*", "face": "IrSi(011)", "about": "Part of a survey of atoms and small clusters of C, B, Si and P, some with N or O, which a precursor or co-reactant might leave in the thermal atomic layer deposition of IrSi on itself. The slab was cut from the crystal at rev-vdW-DF2's lattice (a = 5.556, b = 3.295, c = 6.265 Å), and is 7.4 Å thick, with its lowest 50% of atoms held and Si outermost. In rev-vdW-DF2 it had the lowest surface energy, by only 1 to 3%, of 38 endings of 9 low-index faces that aren't polar, each in its smallest cell, at chemical potentials midway between those of the film's equilibria with its two neighbouring solids. In rev-vdW-DF2's tests of this slab with Cl, CO and an adatom, a finer k-mesh than the energies' moved an energy of adsorption by up to 0.03 eV (1.6%), and more held layers by 0.07 eV (4.1%), where the percentages are of those energies' mean size.", "method": "Plane-wave PAW DFT in our DFT code. rev-vdW-DF2 made the structures and vibrations, from starts that learned potentials proposed, and r²SCAN+rVV10, optB88-vdW and RPBE are single points on those structures. optB88-vdW is close kin to rev-vdW-DF2, so their agreement shows little, and RPBE has no dispersion, so it binds large fragments too weakly. A star marks what is adsorbed. Each fragment is alone in its cell on a clean face, where a film that grows is crowded and rough. Energies are electronic, with no zero-point energy unless they say so. The slab is Ir48Si48, with its lowest 48 atoms held, in a cell of 1.57 nm² by 22.5 Å, with a dipole correction. Its k-mesh is 2×2 shifted for structures and 2×2 shifted for energies, which are extrapolated from a Gaussian smearing of 0.2 eV. Each energy had a search for lower electronic states. rev-vdW-DF2's also tested for a magnet, and the other methods have spin only where it found one. Wavenumbers are with the slab held still, so by the reduced mass the stretch of a bond to one of its atoms is too low, by up to about half where that atom is much the lighter. Reactants and products are each at their lowest found, and apart, from runs that aren't among those timed here. Atoms count as bonded within 1.22 times the sum of their covalent radii plus 0.1 Å, and hollows of different stacking aren't told apart.", "search": "The learned potential PET-MAD began 18 scans and 40 guesses with the bonds half made, and refined the lowest, which it also tried at 24 other places. Another learned potential climbed from 32 copies of the lowest tops. DFT tried 3 of the lowest paths, and a lower one may exist. Moves between sites and conformers are taken to be faster than the step. One calculator jumped between all these structures, which is the likely cause of any warning on its trajectory's energy.", "known_errors": ["Against 15 barriers of small molecules on Ru, Rh, Ir and NiAl, derived from measurements (three are those of functionals that match molecular beams, one of them RPBE), the mean absolute error was 0.41 eV (46% of the mean size) in rev-vdW-DF2, 0.50 (55%) in r²SCAN+rVV10, 0.35 (39%) in optB88-vdW and 0.16 (18%) in RPBE. On average rev-vdW-DF2 put the 7 from the gas 0.56 eV (77%) too low, the 5 splittings on the surface 0.29 eV (31%) too low and the 3 recombinations 0.28 eV (22%) too high. In rev-vdW-DF2, 29 differences between them of over 0.2 eV (0.87 on average) were 58% off, and 86% had the right sign. So rev-vdW-DF2 missed our pass mark (0.2 eV and 25%, with differences under 50% off and 85% right in sign). RPBE met it. Trends between faces are barely tested. No measured case had a halogen, a precursor or a large ligand, or was on Mo or a silicide.", "No measured case had B, Si, P, a bare cluster or a C–C scission, and the error in an energy of formation grows with each atom.", "A random 162 steps were searched again on PET-MAD alone, about three times as hard and from another seed. In rev-vdW-DF2 its top was over 0.1 eV lower (about 14% of a typical barrier) in 24, and that much higher in 11. Only 10 of the lower ones were converged saddles that lead to the products, and those were at most 0.5 eV lower.", "As a test of the program alone, VASP made r²SCAN+rVV10 single points on the same structures for 1099 steps of smaller fragments without spin. Its barriers differed from our DFT code's by a mean 0.004 eV (0.6% of their mean size), and by at most 0.03."], "outcome": "The top is a saddle that was converged on DFT's forces, with a negative curvature along its mode. DFT relaxations from its two sides gave the structures before and after it. Those could stop at 0.05 eV/Å, so either may be a shelf and no true minimum.", "top_above_the_reactants_eV": {"rev-vdW-DF2": 1.75, "r²SCAN+rVV10": 1.93, "optB88-vdW": 1.65, "RPBE": 1.65, "range": "0.28 eV, 16% of their mean size (0.28 eV without RPBE)"}, "reaction_energy_eV": {"rev-vdW-DF2": 0.92, "r²SCAN+rVV10": 0.8, "optB88-vdW": 0.89, "RPBE": 0.77, "range": "0.15 eV, 18% of their mean size (0.12 eV without RPBE)", "signs": "agree"}, "rates": {"about": "By transition-state theory, at kT/h over the highest in free energy of the top and the two sides, with no tunnelling, diffusion or count of equivalent paths. Where two fragments meet, a constant is per site, and is to be multiplied by both coverages. The adsorbate's atoms vibrate harmonically on a rigid slab, with imaginary modes and those under 50 cm⁻¹ raised to that, which understates the entropy of what is loosely bound.", "°C": [200, 300, 400], "forward": {"rev-vdW-DF2_zero_point_change_to_the_top_eV": -0.06, "rev-vdW-DF2_prefactor_over_the_top_at_300_°C_per_s": "1.1e+13", "log10_rate_constant_per_s": {"rev-vdW-DF2": [-5.0, -1.8, 0.5], "r²SCAN+rVV10": [-7.0, -3.4, -0.9], "optB88-vdW": [-3.9, -0.9, 1.2], "RPBE": [-3.9, -0.9, 1.2], "range": [3.1, 2.5, 2.1], "range_without_RPBE": [3.1, 2.5, 2.1]}}, "backward": {"rev-vdW-DF2_zero_point_change_to_the_top_eV": -0.04, "rev-vdW-DF2_prefactor_over_the_top_at_300_°C_per_s": "7.2e+12", "log10_rate_constant_per_s": {"rev-vdW-DF2": [4.4, 5.9, 7.0], "r²SCAN+rVV10": [1.2, 3.3, 4.7], "optB88-vdW": [5.2, 6.5, 7.5], "RPBE": [3.8, 5.4, 6.6], "range": [4.0, 3.2, 2.8], "range_without_RPBE": [4.0, 3.2, 2.8]}}}, "in_rev-vdW-DF2": {"apart": {"CCC*": "C to 2 Ir and 1 Si; C to 1 Ir; C to 1 Ir and 1 Si", "C*": "C to 2 Ir and 2 Si", "C2*": "C to 2 Ir; C to 1 Ir and 1 Si"}, "along_the_path": {"before": {"eV_against_the_top_on_the_structures_mesh": -1.62, "parting_C2–C3_Å": 1.41, "bonded": "C to 2 Ir (×2); C to 1 Si"}, "top": {"eV_against_the_top_on_the_structures_mesh": 0.0, "parting_C2–C3_Å": 2.2, "bonded": "C to 2 Ir (×2); C to 1 Si"}, "after": {"eV_against_the_top_on_the_structures_mesh": -0.42, "parting_C2–C3_Å": 3.23, "bonded": "C to 2 Ir (×2); C to 1 Ir and 1 Si"}}, "at_the_top": {"bonds_to_the_slab_Å": {"C1–Ir(s)": [1.96, 2.23], "C2–Si(s)": [1.86], "C3–Ir(s)": [1.95, 1.95]}, "own_bonds_Å": {"C1–C2": 1.3}, "bader_charge_e": -1.29, "bader_charges_e": {"C1": -0.33, "C2": -0.68, "C3": -0.28}, "work_function_eV": {"clean": 4.95, "with_it": 5.09}, "d_band_centre_of_the_bonded_atoms_when_clean_eV": -2.11, "largest_move_of_a_slab_atom_Å": 0.44, "wavenumbers_cm-1": "404i 235 330 357 444 468 581 598 1610", "structure_Å": "C1 0.00 0.00 0.92; C2 -1.22 -0.08 1.35; C3 -1.42 -2.21 0.86; Ir(s) -0.62 1.27 -0.80; Ir(s) 1.45 -0.54 -0.27; Si(s) -2.66 0.19 0.20; Ir(s) -0.20 -3.07 -0.40; Ir(s) -2.78 -2.21 -0.53"}}, "run_times": ["a search for a fragment's poses with the learned potential PET-MAD (99 atoms): 389 s on 16 vCPUs (Intel Xeon).", "a search for a step's saddles with the learned potential PET-MAD (99 atoms): 444 s on 16 vCPUs (Intel Xeon).", "rev-vdW-DF2 search for a saddle and its ends in our DFT code, with the learned potential PET-MAD choosing the steps, 2 runs (99 atoms): 365 to 541 s each on 16 vCPUs (AMD EPYC).", "rev-vdW-DF2 relaxation of a slab in our DFT code (96 atoms): 55 s on 16 vCPUs (AMD EPYC).", "rev-vdW-DF2 single point on a slab in our DFT code, with a search for lower electronic states, 3 runs (96 to 99 atoms): 24 to 241 s each on 16 vCPUs (AMD EPYC).", "r²SCAN+rVV10 single point on a slab in our DFT code, with a search for lower electronic states, 2 runs (96 to 99 atoms): 126 to 136 s each on 16 vCPUs (AMD EPYC).", "optB88-vdW single point on a slab in our DFT code, with a search for lower electronic states, 2 runs (96 to 99 atoms): 24 to 46 s each on 16 vCPUs (AMD EPYC).", "RPBE single point on a slab in our DFT code, with a search for lower electronic states, 2 runs (96 to 99 atoms): 22 to 31 s each on 16 vCPUs (AMD EPYC).", "searches for saddles and their ends with a learned potential, and not DFT (99 atoms): 11 s on one shared H100.", "rev-vdW-DF2 force constants of an adsorbate by finite differences in our DFT code (99 atoms): 642 s on 16 vCPUs (AMD EPYC)."]}